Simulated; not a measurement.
{"formula": "Zn2Sn2SbP3", "space_group": "C2", "property": "second-order optical susceptibility", "method": {"name": "r²SCAN perturbation theory to third order, for the electrons at low frequency with the ions held, on the structure from r²SCAN+rVV10", "program": "The DFT code, with our own scripts for the figures over directions", "known_error": "The error of these figures isn't known, since our tests against measurement counted no such run."}, "notes": ["The response has local fields but no excitons, and keeps r²SCAN's own gap, which is about 0.7 eV on its k-mesh, though a mesh can miss the band edges.", "A direction in square brackets is a lattice vector's.", "The values leave out spin–orbit coupling.", "The remaining notes are on the crystal's structure and ground state.", "Without spin–orbit coupling, a narrow gap in r²SCAN+rVV10 of a compound of Sb, Te, Hg or Tl can be too wide as well as too narrow."], "caution": "Some of these results are doubtful; see the notes after them.", "values": {"powder_d_pm_per_V": null, "largest_d_with_pump_and_harmonic_polarised_alike_pm_per_V": null}, "structure": {"cell": {"a": 12.957, "b": 5.784, "c": 5.799, "beta": 116.56}, "sites": [["Zn", "4c", 0.1353, 0, 0.8619], ["Sn", "4c", 0.1284, 0.5349, 0.3912], ["Sb", "2a", 0, 0.2332, 0], ["P", "2b", 0, 0.7947, 0.5], ["P", "4c", 0.25, 0.2703, 0.7678]], "relaxed_in": "r²SCAN+rVV10", "starting_structure": "a calculated one from the Open Quantum Materials Database"}, "ground_state": {"method": "r²SCAN+rVV10", "program": "dft", "energy_above_hull_meV_per_atom": 32, "magnetic_order": "none"}, "notes_on_the_results": {"notes": ["This run failed a check, so its figures are only in these notes, as calculated, and aren't given as values. In r²SCAN+rVV10 the least direct gap is only 0.68 eV, under our limit of 0.7 eV, below which a response of third order depends strongly on the gap, and may not be converged.", "d = χ⁽²⁾/2 in pm/V, with x along a, y along b and z normal to both: d₁₆ = +120, d₁₄ = −85.3, d₂₃ = −80.3, d₂₂ = +1.69, and symmetry gives the rest.", "Kurtz and Perry's root mean square over orientations, as for a powder, is 113 pm/V. With the pump and its harmonic polarised alike, d reaches 175 pm/V, along [1 2 −1].", "The electrons' refractive index at low frequency is 3.416 for light polarised at θ = 16° from z and φ = 0° from x; 3.493 along b; 3.617 at θ = 74° from z and φ = 180° from x (x lies along a, and z is normal to a and b). Miller's ratio, the powder's d over the cube of the mean susceptibility of 11.3, is 0.078 pm/V. The run bounds its own numerical error at 0.08 pm/V in an entry of d."]}, "run_times": {"this_property": ["r²SCAN DFPT Raman tensors and χ⁽²⁾ with their ground state (8 atoms, 4×4×4 k-mesh, 9×9×9 k-mesh for the density and further k-points of its own for the field's response): 44 min on 16 vCPUs (AMD EPYC)."]}}